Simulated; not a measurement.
{"formula": "Mn5(HAsO4)2(AsO4)2·10H2O", "space_group": "P-1", "property": "orbital make-up of the electronic states", "method": {"name": "r²SCAN+U (U = 1.7 eV on Mn), with Löwdin's projections of the states", "program": "our DFT code", "known_error": "In our tests on eleven compounds of Cr to Ni, VASP's U, which acts on other orbitals than our DFT code's, gave the d states 1 to 9 points more of the valence edge, in one made the lowest empty state another band's, and moved the d states' centre up by up to 0.4 eV and the anion's p down by up to 0.6 in the five where those were compared, while another choice of orbitals often changes a share by 10 to 60% of itself."}, "notes": ["Our DFT code projects the states on free atoms' orbitals, made orthogonal by Löwdin's method, and our own script averages over energy, so counts and shares are approximate.", "A shell's centre is the mean energy of the middle 80% of its filled states, over all its element's atoms, and its marks are the means around their 10% and 90% points. Its count includes its share of the bonds, so a formally empty shell has one too.", "What a shell has below the lowest energy that is counted, as in the 2s bands of N, O and F, is left out, so its count can be short.", "Energies are from the valence-band top, and states are counted down to −12 eV, or −17 for As 4s. A shell may have gaps between its marks, so its centre is a mean and needn't be a level. Weight in a distant band can pull a mark far out, and the centre too.", "The U lowers the filled states of the shell that it acts on and raises the empty ones, so these figures depend on its size.", "The shares of the highest filled and the lowest empty state are means over any states that are degenerate with them. Those within 0.3 eV can differ, since a flatter band nearby can outweigh that state.", "The remaining notes are on the crystal's structure and ground state.", "In our tests on oxides of divalent Mn or Ni, the gap in r²SCAN with a U was mostly too narrow, by up to 1.8 eV.", "r²SCAN+U can choose the wrong magnetic order, or give one to a crystal that really has none."], "caution": "Some of these results are doubtful; see the notes after them.", "values": {"filled_shells": {"Mn 3d": {"electrons_per_atom": 5.2, "centre_eV": -2.27, "lower_mark_eV": -5.0, "upper_mark_eV": -0.5}, "H 1s": {"electrons_per_atom": 0.4, "centre_eV": -8.28, "lower_mark_eV": -9.1, "upper_mark_eV": -5.4}, "As 4s": {"electrons_per_atom": 0.5, "centre_eV": -10.08, "lower_mark_eV": -10.7, "upper_mark_eV": -7.8}, "As 4p": {"electrons_per_atom": 1.2, "centre_eV": -6.15, "lower_mark_eV": -7.8, "upper_mark_eV": -3.7}, "O 2p": {"electrons_per_atom": 5.1, "centre_eV": -4.52, "lower_mark_eV": -8.5, "upper_mark_eV": -2.2}}, "shares_within_0.3_eV_of_the_valence_band_top_percent": {"Mn 3d": 56, "O 2p": 39, "As 4p": 1, "the rest": 4}, "shares_within_0.3_eV_of_the_conduction_band_bottom_percent": {"As 4s": 19, "O 2p": 15, "H 1s": 14, "Mn 3d": 1, "the rest": 51}, "shares_of_the_highest_filled_state_percent": {"Mn 3d": 55, "O 2p": 41, "the rest": 4}, "shares_of_the_lowest_empty_state_percent": {"As 4s": 18, "H 1s": 16, "O 2p": 12, "Mn 3d": 1, "the rest": 54}, "other_spins_edge_below_the_valence_band_top_eV": 0.04, "other_spins_edge_above_the_conduction_band_bottom_eV": 0.02, "top_and_bottom_have_opposite_spins": false}, "structure": {"cell": {"a": 6.781, "b": 7.882, "c": 10.698, "alpha": 81.27, "beta": 81.46, "gamma": 84.21}, "sites": [["Mn", "1a", 0, 0, 0], ["Mn", "2i", 0.1086, 0.6373, 0.5687], ["Mn", "2i", 0.3999, 0.9171, 0.406], ["H", "2i", 0.1062, 0.339, 0.7679], ["H", "2i", 0.0979, 0.4659, 0.1309], ["H", "2i", 0.1272, 0.7614, 0.8522], ["H", "2i", 0.1902, 0.652, 0.979], ["H", "2i", 0.2078, 0.1897, 0.2954], ["H", "2i", 0.2621, 0.472, 0.7746], ["H", "2i", 0.2666, 0.2117, 0.0624], ["H", "2i", 0.3275, 0.4727, 0.1209], ["H", "2i", 0.3562, 0.0199, 0.0996], ["H", "2i", 0.3742, 0.1311, 0.8151], ["H", "2i", 0.4708, 0.727, 0.2156], ["As", "2i", 0.0792, 0.0388, 0.6663], ["As", "2i", 0.4016, 0.3763, 0.3627], ["O", "2i", 0.0227, 0.8291, 0.7013], ["O", "2i", 0.0948, 0.1195, 0.8019], ["O", "2i", 0.1036, 0.8475, 0.4105], ["O", "2i", 0.1248, 0.464, 0.7563], ["O", "2i", 0.167, 0.7695, 0.9351], ["O", "2i", 0.1801, 0.4428, 0.4403], ["O", "2i", 0.2221, 0.4496, 0.073], ["O", "2i", 0.271, 0.0934, 0.0443], ["O", "2i", 0.302, 0.0494, 0.572], ["O", "2i", 0.3555, 0.189, 0.3036], ["O", "2i", 0.4217, 0.6816, 0.5412], ["O", "2i", 0.4842, 0.8518, 0.2136], ["O", "2i", 0.4826, 0.5116, 0.2335]], "relaxed_in": "r²SCAN+U (U = 1.7 eV on Mn)", "starting_structure": "a measured one from the Crystallography Open Database"}, "ground_state": {"method": "r²SCAN+U", "program": "our DFT code", "energy_above_hull_meV_per_atom": 1, "magnetic_order": "ferrimagnetic", "kind_of_order_is_decided_in_this_method": false}, "notes_on_the_results": {"notes": ["The rest of the states lies in shells that aren't named, such as most elements' outer s, or in no orbital, as between the atoms. At the conduction-band bottom it is so large that the named shells are a poor description. Most metals' empty p shells aren't projected on, so their neighbours' counts and shares take in part of that weight.", "The remaining notes are on the crystal's structure and ground state.", "The magnetic order is undecided, since the lowest states are too close to rank with confidence.", "The gap depends on the order: in r²SCAN+U and on the same k-points, another state, with opposed spins and no net moment, has a gap that is 0.14 eV wider."]}, "run_times": {"this_property": ["Our DFT code, r²SCAN+U single point with density of states (57 atoms, 48 k-points, 378-point k-mesh for the density of states, spin-polarised): 13 min on 16 vCPUs (AMD EPYC)."]}}